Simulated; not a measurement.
{"formula": "Ba3Hf2ZrO9", "space_group": "P-3m1", "property": "lattice thermal conductivity", "of": {"temperature_K": 600}, "method": {"name": "the phonons' Boltzmann equation with three-phonon, four-phonon and isotope scattering, and wave-like tunnelling between branches, on forces from r²SCAN", "program": "The DFT code, phono3py 4.13 and FourPhonon 1.3, with our own scripts for the force constants", "known_error": "In our test of r²SCAN near 300 K on 7 crystals with such strongly damped phonons, it was typically a factor of 1.4 from the measured value, and mostly too low."}, "notes": ["Hf and Zr are ordered here on sites with like surroundings, over which a real sample may mix them at random. The conductivity is the ordered model's. Scattering by disorder is left out, so the disordered alloy's may be several times lower, above all where it mixes unlike masses.", "The conductivity is a mean over directions, for the perfect lattice as it is at 0 K, whether or not that survives to this temperature.", "The force constants were fitted to the forces in 84 randomly displaced supercells, with Born charges found by perturbation theory with r²SCAN.", "The strongest bonds set the cubic forces' share, which says little of a loosely held atom.", "The carriers' medians are weighted by the heat that each mode carries, and that of the free path needn't be the product of the other two. These medians follow whichever modes still carry the heat, so more scattering can raise them.", "Branches are counted from the lowest at each wavevector.", "The phonons' mesh has 567 wavevectors, and a listed mode's share of the heat is that of all its equivalent wavevectors together. The modes nearest Γ also stand for the longer waves that the mesh misses, so their shares, and those of the lowest frequencies, depend on the mesh. The four-phonon rates are sampled at random, so the lifetime and share of a mode that is scattered mostly that way can be far off.", "Tunnelling between branches is in the conductivity, and is left out of the shares of the heat and of the medians.", "An element's sites are numbered in the order in which the structure lists them.", "Wavevectors q are in the reciprocal axes of the conventional cell.", "The values leave out spin–orbit coupling.", "The remaining notes are on the crystal's structure and ground state.", "The gap in r²SCAN is typically 20 to 30% too narrow, by our tests."], "caution": "Some of these results are doubtful; see the notes after them.", "values": {"conductivity_W_per_m_K": 3.0, "conductivity_by_axis_W_per_m_K": {"a": 3.0, "b": 3.0, "c": 2.9}, "isotopically_pure_conductivity_W_per_m_K": 3.0, "conductivity_in_100_nm_grains_W_per_m_K": 2.6, "conductivity_by_axis_within_one_100_nm_grain_W_per_m_K": {"a": 2.7, "b": 2.7, "c": 2.6}, "frequency_below_which_heat_is_carried_in_100_nm_grains_cm-1": {"50%": 117, "90%": 316}, "percent_of_heat_by_the_lowest_three_branches_in_100_nm_grains": 38, "lattice_thermal_diffusivity_mm2_per_s": 1.1, "isochoric_heat_capacity_MJ_per_m3_K": 2.68, "heat_carriers": {"median_free_path_nm": 2.9, "median_speed_km_per_s": 3.0, "median_lifetime_ps": 1.5, "percent_of_heat_capacity_that_carries_half_the_heat": 3.9}, "frequency_below_which_heat_is_carried_cm-1": {"50%": 95, "90%": 305}, "percent_of_heat_by_frequency_cm-1": {"0 to 50": 28, "50 to 100": 24, "100 to 150": 18, "150 to 200": 5, "200 to 250": 6, "250 to 300": 7, "300 to 350": 6, "over 350": 5}, "percent_of_heat_by_branch": {"1": 14, "2": 13, "3": 20, "4": 1, "5": 1, "6": 1, "7 to 45": 51}, "modes_that_carry_the_most_heat": [{"branch": 3, "at": "q = (1/9, 0, 0)", "equivalent_wavevectors": 6, "frequency_cm-1": 45, "speed_km_per_s": 6.0, "lifetime_ps": 12, "percent_of_heat": 6.9}, {"branch": 3, "at": "q = (0, 0, 1/7)", "equivalent_wavevectors": 2, "frequency_cm-1": 40, "speed_km_per_s": 6.0, "lifetime_ps": 18, "percent_of_heat": 3.6}, {"branch": 3, "at": "q = (0, 1/9, 1/7)", "equivalent_wavevectors": 6, "frequency_cm-1": 61, "speed_km_per_s": 5.5, "lifetime_ps": 7.3, "percent_of_heat": 3.1}, {"branch": 3, "at": "q = (1/9, 0, 1/7)", "equivalent_wavevectors": 6, "frequency_cm-1": 59, "speed_km_per_s": 5.6, "lifetime_ps": 7.0, "percent_of_heat": 3.1}, {"branch": 1, "at": "q = (1/9, 0, 0)", "equivalent_wavevectors": 6, "frequency_cm-1": 26, "speed_km_per_s": 3.4, "lifetime_ps": 16, "percent_of_heat": 3.0}, {"branch": 2, "at": "q = (1/9, 0, 0)", "equivalent_wavevectors": 6, "frequency_cm-1": 27, "speed_km_per_s": 3.4, "lifetime_ps": 14, "percent_of_heat": 2.7}, {"branch": 1, "at": "q = (0, 1/9, 1/7)", "equivalent_wavevectors": 6, "frequency_cm-1": 33, "speed_km_per_s": 3.1, "lifetime_ps": 12, "percent_of_heat": 1.6}, {"branch": 2, "at": "q = (0, 1/9, 1/7)", "equivalent_wavevectors": 6, "frequency_cm-1": 33, "speed_km_per_s": 3.1, "lifetime_ps": 12, "percent_of_heat": 1.6}], "heat_capacity_weighted_anharmonic_linewidth_percent_of_frequency": 5.9, "cubic_forces_at_classical_thermal_displacements_percent_of_harmonic": 19, "four_phonon_percent_of_heat_carrying_phonons_scattering": 26, "tunnelling_percent_of_conductivity": 25}, "structure": {"cell": {"a": 5.92, "c": 7.251}, "sites": [["Ba", "1a", 0, 0, 0], ["Ba", "2d", "1/3", "2/3", 0.3336], ["Hf", "2d", "1/3", "2/3", 0.8344], ["Zr", "1b", 0, 0, 0.5], ["O", "3e", 0.5, 0, 0], ["O", "6i", 0.1674, 0.8326, 0.6676]], "relaxed_in": "r²SCAN", "starting_structure": "a calculated one from the Alexandria database"}, "ground_state": {"method": "r²SCAN", "program": "dft", "energy_above_hull_meV_per_atom": 0, "magnetic_order": "none"}, "notes_on_the_results": {"notes": ["The conductivity would be 34% higher without four-phonon scattering, and 1% lower in the relaxation-time approximation.", "Our own correction for the longest sound waves, which phono3py's mesh samples poorly, gives 9% of the conductivity.", "The grains' walls are taken to scatter every phonon. The conductivity in grains includes 0.75 W/(m K) of tunnelling, which was calculated again with the walls' scattering added to the modes' widths. The values by axis within one grain include tunnelling.", "Tunnelling isn't calculated again for the mean values without four-phonon scattering and with one isotope of each element, but is held at 0.75 W/(m K).", "By the fitted force constants, the lowest optical mode at Γ is 88 cm⁻¹, moving the atoms mostly along c, with 89% of its kinetic energy on Ba (89% on Ba2) and 11% on Hf; and the lowest mode of the waves that double the cell, at A, is 46 cm⁻¹, moving the atoms mostly perpendicular to c, with 100% of its kinetic energy on O (68% on O2 and 32% on O1). A mode can be low because its atoms are heavy, so these shares needn't show which atom is held most loosely.", "At 600 K its phonons are strongly damped. Heat then also shifts their frequencies, which is left out, and can change the value by a third or more.", "A separate calculation of its harmonic spectrum, by frozen waves, found no imaginary mode at its own wavevectors."]}, "run_times": {"this_property": ["Drawing of randomly displaced supercells: 2 s on 4 vCPUs (AMD EPYC).", "r²SCAN single point, 50 runs: from 7 s to 22 s (both of those: 75 atoms, 4 k-points) on 16 vCPUs (AMD EPYC), summing to 11 min.", "r²SCAN single point, 38 runs: from 16 s (45 atoms, 4 k-points) to 28 s (45 atoms, 2×2×2 k-mesh) on 4 vCPUs (AMD EPYC), summing to 14 min.", "r²SCAN DFPT permittivity and Born charges with their ground state (15 atoms, 4×4×4 k-mesh, further k-points of its own for the field's response): 19 s on 16 vCPUs (AMD EPYC).", "phono3py and FourPhonon, phonon Boltzmann transport with three-phonon scattering and randomly sampled four-phonon processes, after a fit of force constants to given forces (15 atoms, 567 three-phonon q-points): 3.9 min on 16 vCPUs (AMD EPYC).", "Together these used 5.0 vCPU-hours."]}}